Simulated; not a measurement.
{"material": "amorphous SiO₂/largely crystalline HfO₂ with an oxide layer of 75% Ti and 25% V", "family": "dipole layers between amorphous silica and largely crystalline hafnia", "design": {"dopant": "V", "codopant": "Ti", "share": 75}, "added_cations_1e14_per_cm2": {"Ti": 5.44, "V": 1.81}, "method": "Learned potentials made this structure. NEP89 quenched the two films, and PET-MAD relaxed them, and then, with every mass set to 25 u, melted the middle of the stack at 5000 K, held it at 3200 K for 4.5 ps, cooled it to 1400 K in 9 ps and then to 100 K, and relaxed it. r²SCAN at 500 eV (PAW, Γ point, dipole correction) then relaxed it for up to 12 steps, towards 0.12 eV/Å. Atoms tagged 0 stayed where the potentials put them, and those tagged 2 moved as one body. The undoped stacks' and crystalline oxides' values were calculated beforehand in the DFT code, with the same PAW files. A threshold shift is the vacuum step of a blank, which is the same stack with a layer of HfO₂, less this stack's.", "check_against_measurements": "This method missed its check: for six elements, differences between mean shifts were 0.32 V off, where 0.25 was allowed and predicting no change gives 0.44. That supports a large change's direction, and not its size. The other quantities are unchecked. Measured with Ti alone, in other stacks: about +0.25 V for 1 nm of its oxide (Maeng et al., Applied Physics Letters 96, 082905, 2010). No measured shift was compared for V.", "limits": "There is no silicon channel, gate metal or fixed charge, and the layer was put at the interface by hand. The potentials have no explicit long-range electrostatics. PET-MAD's energies favour large dipoles more than r²SCAN's do, so it probably exaggerates differences between layers. The slab's free faces can set its gap. The melt's height is fixed by an assumed volume for each oxide, which the added thickness mostly repeats.", "note": "This is one small glass. Its step scatters from glass to glass by 0.6 to 1.2 V, depending on the layer, so only the mean of many is a prediction. A state's shares are as the DFT code divides it among the atoms, and another division would give other shares.", "zero_of_the_shifts": "The blank only adds HfO₂ to HfO₂, which should shift nothing, yet its vacuum step lies 0.26 ± 0.05 V from that of the stack with no layer, for an unknown cause. So the zero of these shifts is unsure by about that much, and those from the blank were mostly more negative than the measured ones. This layer's mean shift is negative from the blank and positive from the stack with no layer, so the calculation doesn't show which way it moves a threshold.", "threshold_shift_of_all_cells_V": {"mean": -0.18, "standard_error": 0.066, "cells": 126, "mean_from_the_stack_with_no_layer": 0.095}, "r2SCAN": {"vacuum_step_hafnia_less_silica_eV": -0.816, "slab_gap_eV": 2.516, "highest_filled_state_shares": {"O": 0.95, "Si": 0.0, "Hf": 0.05, "Ti": 0.0, "V": 0.0}, "lowest_empty_state_shares": {"O": 0.25, "Si": 0.02, "Hf": 0.0, "Ti": 0.0, "V": 0.73}, "threshold_shift_V": -0.602, "largest_force_left_eV_per_angstrom": 0.11, "dopants": {"Ti": {"effective_coordination_number": 4.49, "oxygen_bond_angstrom": 1.886, "share_of_its_oxygens_on_Si": 0.4, "share_of_its_oxygens_on_Hf": 0.64}, "V": {"effective_coordination_number": 3.5, "oxygen_bond_angstrom": 1.706, "share_of_its_oxygens_on_Si": 0.57, "share_of_its_oxygens_on_Hf": 0.0}}, "Si_O_Si_bridges": 41, "oxygens_on_one_Si": 14, "O_O_bonds": 0}, "structure_from_the_learned_potentials": {"cell_angstrom": [10.5, 10.5, 29.0], "elements": "O O O O O O Si O O O O O Si Si O O Si O O Si O O Si Si O O O Si O Si Si O O O O O Si O O O Si O O Si Si Si O Si Si Si Si Si O O Si Si O O O O O Si O O Si O O O O O O O Hf O Hf Hf O Hf Hf Hf O Hf O O O O O O O Hf Hf O Hf Hf O O O O Hf O O O Hf O O O O Hf O O O O O Hf O O O Hf Hf Hf O Hf O O O Hf Hf O O O O O O O O O O Hf Hf O O O Hf O O Ti Ti O O O O O Ti O O O O V V O Ti O Ti O O O O O Ti", "tags": "1101110100001111010000111111010101100110101000101111100111111001100000012111212122221221212121112122112121121112211121111222212211221222212111221111111111111111111111111", "positions_angstrom": [[7.365, 2.108, 11.674], [0.244, 6.951, 13.229], [5.738, 10.232, 6.17], [3.639, 6.456, 13.722], [3.446, 4.037, 15.092], [4.38, 0.23, 10.614], [6.43, 6.566, 7.398], [2.533, 7.458, 11.422], [1.25, 0.537, 7.283], [0.655, 1.933, 5.163], [3.642, 8.702, 6.608], [6.142, 5.999, 8.92], [5.343, 4.591, 11.718], [5.214, 6.963, 9.862], [10.041, 1.367, 8.976], [4.38, 8.85, 12.506], [0.728, 7.141, 7.799], [2.229, 1.66, 9.389], [9.621, 7.134, 5.253], [8.644, 1.46, 8.137], [10.139, 5.967, 7.557], [3.02, 0.403, 5.49], [7.052, 0.629, 15.735], [7.55, 0.808, 12.59], [8.479, 0.867, 16.543], [6.595, 10.155, 12.008], [8.25, 4.392, 10.741], [3.249, 4.843, 13.707], [0.461, 9.756, 5.058], [3.221, 7.779, 12.862], [0.999, 1.764, 8.32], [4.928, 6.066, 11.159], [2.16, 6.698, 7.147], [0.899, 7.342, 9.387], [5.735, 3.639, 10.459], [4.944, 6.432, 6.684], [1.363, 0.512, 5.667], [7.663, 2.441, 9.004], [6.927, 10.111, 18.441], [7.773, 0.113, 7.911], [3.236, 0.349, 9.449], [8.379, 9.39, 5.741], [6.619, 4.676, 12.729], [7.14, 9.61, 6.798], [4.124, 10.233, 6.548], [3.674, 7.267, 7.319], [7.167, 0.996, 14.158], [10.28, 2.947, 6.148], [1.555, 8.329, 10.46], [5.498, 8.44, 15.495], [10.338, 1.117, 13.214], [7.278, 3.109, 10.407], [10.416, 4.675, 18.241], [0.056, 8.493, 7.204], [9.87, 8.713, 5.751], [5.265, 9.554, 11.346], [0.733, 2.248, 12.477], [1.813, 9.184, 16.481], [4.115, 4.063, 12.579], [8.413, 6.465, 15.152], [9.325, 4.461, 13.148], [9.252, 5.818, 6.2], [8.962, 2.128, 6.686], [5.788, 8.4, 10.332], [8.137, 5.031, 12.241], [9.746, 4.379, 5.557], [3.961, 7.389, 8.914], [6.796, 8.162, 7.462], [7.65, 5.815, 6.606], [4.055, 0.388, 8.041], [0.745, 3.134, 7.463], [2.272, 9.56, 9.698], [5.189, 6.787, 22.412], [8.718, 4.416, 20.193], [5.25, 0.723, 18.614], [8.804, 5.946, 18.702], [5.189, 2.903, 23.886], [6.92, 8.504, 19.82], [3.439, 4.199, 23.516], [1.661, 0.594, 18.463], [1.689, 2.904, 23.888], [6.94, 9.45, 23.513], [10.439, 0.42, 22.127], [6.939, 2.95, 21.931], [5.03, 7.312, 16.598], [5.192, 8.156, 23.883], [5.189, 0.096, 23.938], [9.13, 8.795, 13.965], [3.437, 2.949, 21.931], [1.637, 5.92, 18.544], [3.439, 9.45, 23.513], [1.972, 6.3, 16.46], [6.937, 4.2, 23.516], [10.461, 3.295, 19.858], [5.219, 9.679, 20.092], [3.511, 5.025, 18.487], [3.439, 0.422, 22.124], [8.686, 9.568, 20.135], [8.687, 6.786, 22.414], [10.443, 8.2, 21.927], [10.399, 10.042, 18.388], [1.679, 4.38, 20.035], [10.44, 9.447, 23.514], [3.268, 2.344, 17.903], [3.44, 5.672, 22.126], [8.153, 6.662, 12.356], [4.909, 1.808, 20.225], [1.689, 6.786, 22.411], [1.69, 1.842, 20.121], [8.342, 3.656, 16.227], [5.483, 4.555, 16.665], [8.69, 8.155, 23.884], [8.689, 0.096, 23.942], [8.689, 0.579, 18.746], [3.53, 10.235, 18.314], [1.725, 9.643, 20.016], [10.44, 2.947, 21.934], [9.931, 2.478, 16.297], [10.484, 8.537, 19.841], [3.468, 3.39, 19.76], [10.398, 7.215, 18.332], [5.19, 1.536, 22.413], [3.44, 8.199, 21.929], [1.689, 5.345, 23.939], [5.189, 5.346, 23.94], [5.392, 5.881, 18.266], [1.689, 1.536, 22.415], [8.69, 2.905, 23.888], [5.183, 7.108, 20.119], [6.501, 9.623, 15.937], [8.686, 5.345, 23.942], [6.938, 5.672, 22.126], [1.651, 7.077, 20.289], [6.943, 8.2, 21.928], [1.689, 8.154, 23.882], [6.942, 0.424, 22.125], [1.69, 0.095, 23.941], [3.488, 8.653, 19.892], [10.438, 4.2, 23.517], [10.267, 2.035, 18.269], [8.764, 1.846, 20.34], [8.722, 7.074, 20.334], [8.691, 1.537, 22.416], [10.437, 5.672, 22.128], [3.35, 1.248, 15.002], [6.729, 3.385, 16.958], [0.378, 3.687, 13.606], [0.409, 8.939, 11.475], [6.954, 2.257, 18.616], [3.997, 9.022, 15.208], [3.134, 7.536, 18.289], [1.727, 4.767, 13.176], [2.734, 2.608, 16.016], [0.979, 3.506, 15.459], [5.952, 1.61, 16.471], [6.298, 7.812, 14.222], [7.164, 4.709, 18.384], [8.002, 7.42, 13.962], [0.241, 8.518, 13.181], [9.688, 2.059, 14.359], [7.055, 3.491, 20.016], [2.083, 8.587, 13.75], [2.987, 7.707, 16.471], [9.126, 0.443, 12.396], [7.143, 7.194, 18.292], [5.384, 4.312, 19.974], [0.728, 10.468, 13.927], [1.342, 1.181, 16.41], [2.271, 10.24, 15.104]]}, "structure_after_r2SCAN": {"cell_angstrom": [10.5, 10.5, 29.0], "elements": "O O O O O O Si O O O O O Si Si O O Si O O Si O O Si Si O O O Si O Si Si O O O O O Si O O O Si O O Si Si Si O Si Si Si Si Si O O Si Si O O O O O Si O O Si O O O O O O O Hf O Hf Hf O Hf Hf Hf O Hf O O O O O O O Hf Hf O Hf Hf O O O O Hf O O O Hf O O O O Hf O O O O O Hf O O O Hf Hf Hf O Hf O O O Hf Hf O O O O O O O O O O Hf Hf O O O Hf O O Ti Ti O O O O O Ti O O O O V V O Ti O Ti O O O O O Ti", "tags": "1101110100001111010000111111010101100110101000101111100111111001100000012111212122221221212121112122112121121112211121111222212211221222212111221111111111111111111111111", "positions_angstrom": [[7.365, 2.201, 11.705], [0.254, 7.05, 13.341], [5.738, 10.232, 6.17], [3.617, 6.566, 13.686], [3.374, 4.254, 15.096], [4.375, 0.252, 10.596], [6.43, 6.566, 7.398], [2.524, 7.526, 11.406], [1.25, 0.537, 7.283], [0.655, 1.933, 5.163], [3.642, 8.702, 6.608], [6.142, 5.999, 8.92], [5.321, 4.62, 11.714], [5.219, 6.98, 9.857], [10.043, 1.356, 8.968], [4.403, 8.906, 12.496], [0.728, 7.141, 7.799], [2.236, 1.682, 9.377], [9.621, 7.134, 5.253], [8.644, 1.46, 8.137], [10.139, 5.967, 7.557], [3.02, 0.403, 5.49], [6.991, 0.84, 15.766], [7.522, 0.883, 12.6], [8.426, 1.077, 16.557], [6.594, 10.226, 11.984], [8.204, 4.48, 10.714], [3.214, 4.966, 13.664], [0.461, 9.756, 5.058], [3.205, 7.886, 12.834], [0.999, 1.764, 8.32], [4.906, 6.088, 11.146], [2.16, 6.698, 7.147], [0.889, 7.357, 9.384], [5.713, 3.657, 10.461], [4.944, 6.432, 6.684], [1.363, 0.512, 5.667], [7.68, 2.45, 9.024], [6.86, 10.487, 18.483], [7.773, 0.113, 7.911], [3.229, 0.362, 9.442], [8.379, 9.39, 5.741], [6.599, 4.738, 12.718], [7.14, 9.61, 6.798], [4.124, 10.233, 6.548], [3.674, 7.267, 7.319], [7.123, 1.086, 14.162], [10.28, 2.947, 6.148], [1.518, 8.366, 10.454], [5.448, 8.669, 15.537], [10.294, 1.227, 13.165], [7.27, 3.158, 10.407], [10.365, 5.138, 18.342], [0.056, 8.493, 7.204], [9.87, 8.713, 5.751], [5.279, 9.594, 11.328], [0.689, 2.34, 12.404], [1.706, 9.389, 16.358], [4.104, 4.118, 12.604], [8.37, 6.58, 15.145], [9.305, 4.596, 13.1], [9.252, 5.818, 6.2], [8.962, 2.128, 6.686], [5.793, 8.422, 10.323], [8.095, 5.14, 12.211], [9.746, 4.379, 5.557], [3.961, 7.389, 8.914], [6.796, 8.162, 7.462], [7.65, 5.815, 6.606], [4.055, 0.388, 8.041], [0.745, 3.134, 7.463], [2.24, 9.592, 9.684], [5.113, 7.309, 22.464], [8.668, 4.912, 20.29], [5.185, 1.106, 18.679], [8.764, 6.396, 18.773], [5.112, 3.425, 23.937], [6.84, 8.924, 19.868], [3.362, 4.721, 23.567], [1.593, 1.06, 18.547], [1.613, 3.426, 23.939], [6.864, 9.972, 23.564], [10.363, 0.942, 22.178], [6.863, 3.471, 21.982], [4.951, 7.57, 16.652], [5.115, 8.677, 23.935], [5.112, 0.617, 23.989], [9.1, 8.892, 13.963], [3.361, 3.47, 21.982], [1.578, 6.355, 18.635], [3.363, 9.971, 23.564], [1.914, 6.546, 16.539], [6.86, 4.721, 23.567], [10.409, 3.751, 19.888], [5.138, 10.129, 20.142], [3.486, 5.504, 18.615], [3.363, 0.943, 22.175], [8.608, 10.054, 20.203], [8.611, 7.307, 22.465], [10.366, 8.722, 21.978], [10.335, 10.491, 18.446], [1.623, 4.843, 20.114], [10.363, 9.969, 23.566], [3.08, 2.785, 17.935], [3.364, 6.194, 22.178], [8.076, 6.769, 12.356], [4.799, 2.254, 20.242], [1.612, 7.307, 22.462], [1.594, 2.33, 20.187], [8.305, 3.835, 16.152], [5.406, 4.812, 16.774], [8.613, 8.676, 23.936], [8.612, 0.618, 23.994], [8.6, 1.002, 18.801], [3.443, 10.664, 18.328], [1.664, 10.133, 20.078], [10.364, 3.469, 21.985], [9.874, 2.627, 16.235], [10.418, 9.012, 19.894], [3.41, 3.846, 19.811], [10.344, 7.668, 18.403], [5.114, 2.058, 22.464], [3.364, 8.72, 21.98], [1.612, 5.867, 23.99], [5.112, 5.867, 23.991], [5.42, 6.182, 18.318], [1.613, 2.057, 22.466], [8.614, 3.426, 23.939], [5.099, 7.572, 20.152], [6.429, 9.846, 16.026], [8.609, 5.867, 23.993], [6.861, 6.193, 22.177], [1.6, 7.576, 20.352], [6.866, 8.722, 21.979], [1.612, 8.676, 23.934], [6.865, 0.945, 22.176], [1.614, 0.617, 23.992], [3.401, 9.088, 19.919], [10.362, 4.721, 23.568], [10.176, 2.482, 18.278], [8.652, 2.362, 20.364], [8.645, 7.573, 20.382], [8.615, 2.059, 22.468], [10.36, 6.194, 22.179], [3.27, 1.489, 15.023], [6.711, 3.664, 16.954], [0.36, 3.81, 13.519], [0.363, 8.955, 11.468], [6.885, 2.607, 18.63], [3.964, 9.263, 15.2], [2.961, 8.015, 18.297], [1.718, 4.871, 13.066], [2.626, 2.854, 16.022], [0.892, 3.703, 15.374], [5.925, 1.876, 16.472], [6.276, 8.012, 14.297], [7.247, 5.033, 18.332], [7.952, 7.543, 13.965], [0.227, 8.614, 13.2], [9.644, 2.18, 14.295], [7.094, 3.898, 20.03], [2.086, 8.744, 13.686], [2.916, 7.957, 16.49], [9.092, 0.502, 12.381], [7.066, 7.56, 18.361], [5.413, 4.727, 19.966], [0.694, 10.597, 13.892], [1.259, 1.434, 16.449], [2.25, 10.432, 15.047]]}, "run_times": ["melt and quench of 2 cells with the learned potential PET-MAD, 64 runs (169 atoms): 1,965 to 6,290 s each on 4 vCPUs (AMD EPYC, Intel Xeon).", "r²SCAN relaxation, 128 runs (169 atoms): 113 to 1,026 s each on 16 vCPUs (AMD EPYC, Intel Xeon).", "HSE06 single point, 4 runs (169 atoms): 698 to 1,092 s each on 16 vCPUs (AMD EPYC, Intel Xeon)."]}